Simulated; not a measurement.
{"material": "amorphous SiO₂/largely crystalline HfO₂ with an oxide layer of Ba, at 10.9×10¹⁴ cations/cm²", "family": "thinner and thicker dipole layers between amorphous silica and largely crystalline hafnia", "design": {"dopant": "Ba", "codopant": null, "share": 50, "cations": 12}, "added_cations_1e14_per_cm2": {"Ba": 10.88}, "method": "Learned potentials made this structure. NEP89 quenched the two films, and PET-MAD relaxed them, and then, with every mass set to 25 u, melted the middle of the stack at 5000 K, held it at 3200 K for 4.5 ps, cooled it to 1400 K in 9 ps and then to 100 K, and relaxed it. r²SCAN at 500 eV (PAW, Γ point, dipole correction) then relaxed it for up to 12 steps, towards 0.12 eV/Å. Atoms tagged 0 stayed where the potentials put them, and those tagged 2 moved as one body. The undoped stacks' and crystalline oxides' values were calculated beforehand in the DFT code, with the same PAW files. A threshold shift is the vacuum step of a blank, which is the same stack with a layer of HfO₂, less this stack's. The blank's layer has as many cations as this one. What HSE06 adds to the blank is taken from a blank with eight. No cell was tested for whether bonds still join the silica to the hafnia.", "check_against_measurements": "At this dose the method failed its check. With La, Al and Y, mean shifts from the blank were 0.37 V off, where predicting no shift gives 0.29, though the three came out in the measured order. From the stack with no layer, which wasn't the check's zero, they were 0.20 V off. The measured values were interpolated or scaled from other doses, and the other elements and quantities are unchecked at this one. No measured shift was compared for Ba.", "limits": "There is no silicon channel, gate metal or fixed charge, and the layer was put at the interface by hand. The potentials have no explicit long-range electrostatics. PET-MAD's energies favour large dipoles more than r²SCAN's do, so it probably exaggerates differences between layers. The slab's free faces can set its gap. The melt's height is fixed by an assumed volume for each oxide, which the added thickness mostly repeats.", "note": "This is one small glass. Its step scatters from glass to glass by 0.6 to 1.2 V, depending on the layer, so only the mean of many is a prediction. A state's shares are as the DFT code divides it among the atoms, and another division would give other shares.", "zero_of_the_shifts": "The blank only adds HfO₂ to HfO₂, which should shift nothing, yet its vacuum step lies 0.41 ± 0.05 V from that of the stack with no layer, for an unknown cause. So the zero of these shifts is unsure by about that much, and those from the blank were mostly more negative than the measured ones.", "threshold_shift_of_all_cells_V": {"mean": -1.905, "standard_error": 0.092, "cells": 128, "mean_from_the_stack_with_no_layer": -1.495}, "r2SCAN": {"vacuum_step_hafnia_less_silica_eV": 0.896, "slab_gap_eV": 3.045, "highest_filled_state_shares": {"O": 0.95, "Si": 0.0, "Hf": 0.05, "Ba": 0.0}, "lowest_empty_state_shares": {"O": 0.6, "Si": 0.09, "Hf": 0.01, "Ba": 0.31}, "threshold_shift_V": -2.147, "largest_force_left_eV_per_angstrom": 0.072, "dopants": {"Ba": {"effective_coordination_number": 4.78, "oxygen_bond_angstrom": 2.631, "share_of_its_oxygens_on_Si": 0.44, "share_of_its_oxygens_on_Hf": 0.53}}, "Si_O_Si_bridges": 43, "oxygens_on_one_Si": 10, "O_O_bonds": 0}, "structure_from_the_learned_potentials": {"cell_angstrom": [10.5, 10.5, 31.0], "elements": "O O O O Si O O Si Si Si O O Si O O O O Si Si O O O O O Si Si O Si O O O O O Si Si Si O Si Si Si Si O O O O O O Si O O O O O O O O O O Si Si Si O O Si O O Si O O O Si O O O Hf O O Hf O O O Hf O O Hf O Hf Hf O O O O Hf Hf Hf O O O Hf Hf O O O O O O O Hf Hf Hf Hf O O Hf Hf O O O O Hf O O Hf Hf O Hf O Hf O O O Hf O O O O O O Hf O O O O O Ba O Ba Ba Ba O O Ba O Ba Ba Ba Ba Ba O Ba O Ba O O O O O O", "tags": "010010111110011101101110100110101000000001110010011010100001000001101110212112121222212221121112211222222211111112221111121121121212121222221211111111111111111111111111", "positions_angstrom": [[6.782, 2.084, 7.287], [9.857, 8.416, 10.326], [2.41, 1.189, 8.085], [6.141, 0.869, 5.048], [1.907, 5.521, 11.87], [6.708, 7.78, 6.316], [5.712, 6.291, 12.14], [6.388, 1.897, 11.174], [10.43, 4.952, 9.545], [6.438, 7.806, 11.915], [1.431, 1.174, 10.425], [4.824, 8.987, 5.169], [7.979, 6.825, 6.734], [3.428, 1.986, 12.058], [4.722, 6.072, 9.716], [1.239, 5.43, 10.388], [10.348, 5.186, 7.97], [2.48, 0.416, 9.471], [8.782, 7.442, 9.707], [9.706, 1.882, 7.69], [9.762, 8.64, 16.146], [0.278, 0.604, 15.755], [9.158, 5.842, 10.073], [5.014, 4.557, 7.485], [4.08, 0.469, 11.903], [10.426, 5.354, 6.354], [1.465, 5.712, 5.902], [0.054, 1.993, 10.787], [2.099, 9.36, 9.149], [2.702, 5.34, 8.18], [10.271, 3.403, 9.995], [10.083, 3.88, 5.798], [10.495, 2.17, 12.352], [9.359, 0.531, 8.524], [7.016, 2.098, 5.675], [4.957, 0.007, 5.776], [5.346, 5.989, 5.226], [6.513, 0.741, 8.145], [1.21, 9.049, 7.808], [5.143, 7.518, 5.836], [9.977, 2.309, 6.144], [7.45, 7.68, 10.649], [5.684, 0.704, 12.094], [3.032, 4.373, 12.185], [9.336, 6.486, 5.859], [7.905, 10.429, 8.163], [3.833, 0.234, 10.305], [2.366, 6.455, 7.053], [0.948, 1.643, 5.809], [5.026, 8.355, 11.165], [6.262, 1.333, 9.649], [7.331, 5.355, 6.923], [0.844, 5.776, 12.995], [8.602, 1.874, 5.335], [3.737, 3.608, 9.732], [1.222, 7.476, 7.598], [6.362, 3.542, 5.274], [3.753, 7.246, 6.699], [2.174, 0.802, 6.489], [4.512, 6.811, 11.13], [5.979, 4.816, 6.204], [10.334, 9.829, 8.083], [5.356, 10.391, 7.374], [4.13, 4.898, 8.801], [1.809, 9.721, 6.46], [2.992, 6.776, 11.67], [3.92, 3.337, 11.321], [3.577, 0.885, 5.668], [9.471, 0.933, 10.091], [7.786, 2.163, 11.822], [0.359, 9.534, 15.311], [8.545, 7.534, 8.054], [7.636, 5.617, 24.126], [9.136, 9.234, 21.648], [2.384, 6.736, 24.422], [2.363, 7.179, 22.277], [0.522, 6.83, 20.192], [9.386, 1.485, 24.424], [7.943, 1.684, 20.221], [7.634, 8.143, 23.934], [5.949, 3.826, 20.839], [4.134, 4.152, 25.522], [4.126, 2.896, 23.939], [5.885, 8.109, 25.885], [2.384, 1.487, 24.424], [3.653, 2.202, 19.958], [5.886, 6.735, 24.417], [4.134, 9.402, 25.52], [2.387, 5.302, 25.952], [9.418, 1.706, 22.317], [1.827, 8.89, 15.647], [0.632, 8.143, 23.936], [7.645, 7.845, 21.658], [2.476, 0.559, 20.576], [4.217, 2.977, 21.75], [5.888, 5.301, 25.946], [0.633, 2.893, 23.941], [8.055, 4.205, 18.772], [4.969, 9.462, 19.173], [5.886, 1.485, 24.422], [9.386, 2.858, 25.894], [2.382, 8.109, 25.892], [5.885, 0.049, 25.949], [2.386, 0.051, 25.95], [4.134, 0.37, 24.13], [7.634, 2.893, 23.938], [4.228, 1.182, 15.862], [9.552, 5.409, 19.601], [7.607, 2.932, 21.806], [0.609, 3.219, 21.679], [6.867, 2.561, 18.663], [5.536, 8.49, 17.557], [7.743, 1.975, 17.024], [0.635, 9.398, 25.521], [7.636, 9.397, 25.519], [9.386, 0.048, 25.95], [5.248, 3.411, 17.747], [1.026, 9.615, 20.782], [0.521, 4.017, 19.816], [9.565, 0.373, 20.639], [9.364, 6.832, 22.377], [7.636, 0.368, 24.132], [4.142, 7.9, 21.734], [3.872, 1.816, 17.714], [9.384, 8.106, 25.888], [0.465, 7.938, 21.802], [5.855, 6.928, 22.272], [7.637, 4.151, 25.519], [5.714, 0.756, 18.573], [9.384, 5.3, 25.948], [2.31, 2.884, 17.212], [0.636, 4.15, 25.525], [2.524, 1.604, 22.302], [5.884, 2.86, 25.89], [3.931, 9.784, 21.154], [0.636, 0.366, 24.131], [0.637, 5.615, 24.132], [2.384, 2.86, 25.896], [9.387, 6.734, 24.419], [4.126, 8.145, 23.936], [0.684, 1.621, 20.356], [4.134, 5.619, 24.131], [5.864, 1.805, 22.37], [3.094, 10.463, 18.615], [1.991, 1.92, 14.475], [2.507, 4.132, 21.665], [2.548, 5.048, 19.171], [10.343, 2.36, 17.761], [8.599, 10.278, 12.432], [3.331, 10.1, 12.976], [8.137, 4.676, 14.71], [1.342, 8.742, 11.809], [4.024, 7.418, 19.797], [4.277, 9.186, 15.278], [0.924, 8.538, 18.252], [9.992, 6.164, 15.415], [6.411, 3.113, 15.202], [6.077, 6.059, 18.803], [9.218, 4.178, 21.541], [8.693, 4.445, 12.396], [9.581, 10.372, 18.751], [7.787, 9.904, 17.097], [0.005, 9.404, 13.731], [6.388, 8.917, 20.474], [5.538, 3.293, 11.469], [6.899, 8.533, 13.219], [10.368, 5.785, 17.825], [8.073, 6.774, 20.033]]}, "structure_after_r2SCAN": {"cell_angstrom": [10.5, 10.5, 31.0], "elements": "O O O O Si O O Si Si Si O O Si O O O O Si Si O O O O O Si Si O Si O O O O O Si Si Si O Si Si Si Si O O O O O O Si O O O O O O O O O O Si Si Si O O Si O O Si O O O Si O O O Hf O O Hf O O O Hf O O Hf O Hf Hf O O O O Hf Hf Hf O O O Hf Hf O O O O O O O Hf Hf Hf Hf O O Hf Hf O O O O Hf O O Hf Hf O Hf O Hf O O O Hf O O O O O O Hf O O O O O Ba O Ba Ba Ba O O Ba O Ba Ba Ba Ba Ba O Ba O Ba O O O O O O", "tags": "010010111110011101101110100110101000000001110010011010100001000001101110212112121222212221121112211222222211111112221111121121121212121222221211111111111111111111111111", "positions_angstrom": [[6.782, 2.084, 7.287], [9.897, 8.392, 10.298], [2.41, 1.189, 8.085], [6.141, 0.869, 5.048], [1.906, 5.526, 11.859], [6.708, 7.78, 6.316], [5.744, 6.298, 12.128], [6.379, 1.914, 11.153], [10.43, 4.959, 9.552], [6.46, 7.816, 11.887], [1.433, 1.175, 10.416], [4.824, 8.987, 5.169], [7.979, 6.825, 6.734], [3.427, 1.966, 12.06], [4.725, 6.068, 9.712], [1.236, 5.475, 10.372], [10.348, 5.186, 7.97], [2.484, 0.41, 9.477], [8.797, 7.434, 9.707], [9.706, 1.882, 7.69], [9.632, 8.628, 16.106], [0.112, 0.601, 15.72], [9.143, 5.829, 10.061], [5.014, 4.557, 7.485], [4.091, 0.455, 11.911], [10.426, 5.354, 6.354], [1.465, 5.712, 5.902], [0.056, 1.992, 10.786], [2.115, 9.357, 9.133], [2.702, 5.34, 8.18], [10.315, 3.404, 9.985], [10.083, 3.88, 5.798], [10.488, 2.156, 12.347], [9.359, 0.531, 8.524], [7.016, 2.098, 5.675], [4.957, 0.007, 5.776], [5.346, 5.989, 5.226], [6.513, 0.741, 8.145], [1.21, 9.049, 7.808], [5.143, 7.518, 5.836], [9.977, 2.309, 6.144], [7.453, 7.696, 10.605], [5.696, 0.715, 12.078], [3.001, 4.349, 12.145], [9.336, 6.486, 5.859], [7.905, 10.429, 8.163], [3.835, 0.225, 10.306], [2.366, 6.455, 7.053], [0.948, 1.643, 5.809], [5.043, 8.35, 11.139], [6.229, 1.338, 9.629], [7.331, 5.355, 6.923], [0.85, 5.787, 12.987], [8.602, 1.874, 5.335], [3.723, 3.595, 9.707], [1.222, 7.476, 7.598], [6.362, 3.542, 5.274], [3.753, 7.246, 6.699], [2.174, 0.802, 6.489], [4.531, 6.808, 11.135], [5.979, 4.816, 6.204], [10.334, 9.829, 8.083], [5.356, 10.391, 7.374], [4.13, 4.898, 8.801], [1.809, 9.721, 6.46], [3.018, 6.761, 11.683], [3.896, 3.309, 11.302], [3.577, 0.885, 5.668], [9.477, 0.935, 10.083], [7.795, 2.197, 11.741], [0.24, 9.529, 15.306], [8.545, 7.534, 8.054], [7.561, 5.615, 24.133], [9.051, 9.231, 21.656], [2.309, 6.734, 24.43], [2.284, 7.181, 22.279], [0.436, 6.839, 20.196], [9.311, 1.483, 24.431], [7.891, 1.675, 20.212], [7.559, 8.142, 23.941], [5.886, 3.745, 20.753], [4.059, 4.151, 25.53], [4.051, 2.894, 23.947], [5.809, 8.107, 25.893], [2.309, 1.486, 24.431], [3.529, 2.214, 19.933], [5.811, 6.733, 24.425], [4.058, 9.4, 25.528], [2.312, 5.3, 25.96], [9.342, 1.7, 22.317], [1.718, 8.913, 15.664], [0.556, 8.141, 23.944], [7.572, 7.843, 21.684], [2.379, 0.557, 20.57], [4.131, 2.945, 21.754], [5.812, 5.299, 25.953], [0.557, 2.892, 23.949], [7.978, 4.21, 18.767], [4.865, 9.447, 19.203], [5.81, 1.483, 24.43], [9.31, 2.856, 25.901], [2.307, 8.108, 25.899], [5.809, 0.047, 25.956], [2.31, 0.049, 25.957], [4.059, 0.368, 24.138], [7.559, 2.891, 23.946], [4.215, 1.152, 15.889], [9.469, 5.406, 19.615], [7.548, 2.9, 21.826], [0.528, 3.211, 21.698], [6.74, 2.582, 18.738], [5.439, 8.479, 17.575], [7.61, 1.982, 17.082], [0.559, 9.396, 25.528], [7.56, 9.396, 25.526], [9.31, 0.046, 25.958], [5.126, 3.415, 17.763], [0.929, 9.626, 20.802], [0.435, 4.021, 19.838], [9.505, 0.365, 20.653], [9.288, 6.828, 22.376], [7.56, 0.366, 24.139], [4.056, 7.915, 21.765], [3.776, 1.801, 17.74], [9.309, 8.104, 25.896], [0.383, 7.936, 21.818], [5.771, 6.92, 22.262], [7.561, 4.149, 25.526], [5.604, 0.761, 18.623], [9.308, 5.298, 25.955], [2.211, 2.803, 17.11], [0.56, 4.148, 25.533], [2.463, 1.587, 22.295], [5.808, 2.859, 25.898], [3.839, 9.792, 21.157], [0.56, 0.365, 24.138], [0.562, 5.613, 24.14], [2.308, 2.858, 25.903], [9.312, 6.732, 24.426], [4.051, 8.143, 23.944], [0.604, 1.632, 20.355], [4.059, 5.617, 24.138], [5.791, 1.81, 22.372], [2.993, 10.449, 18.607], [1.963, 1.843, 14.569], [2.435, 4.118, 21.676], [2.442, 5.086, 19.214], [10.209, 2.378, 17.777], [8.586, 10.34, 12.478], [3.366, 10.056, 12.971], [8.141, 4.621, 14.706], [1.348, 8.732, 11.848], [3.904, 7.447, 19.813], [4.184, 9.164, 15.375], [0.837, 8.543, 18.272], [9.958, 6.17, 15.464], [6.302, 3.171, 15.333], [5.968, 6.046, 18.932], [9.128, 4.171, 21.548], [8.728, 4.438, 12.446], [9.53, 10.368, 18.758], [7.7, 9.911, 17.177], [-0.029, 9.387, 13.704], [6.3, 8.895, 20.472], [5.513, 3.296, 11.443], [6.938, 8.542, 13.18], [10.324, 5.779, 17.832], [8.002, 6.78, 20.044]]}, "run_times": ["melt and quench of 2 cells with the learned potential PET-MAD, 64 runs (168 atoms): 2,013 to 5,289 s each on 4 vCPUs (AMD EPYC, Intel Xeon).", "r²SCAN relaxation, 127 runs (168 atoms): 137 to 1,746 s each on 16 vCPUs (AMD EPYC, Intel Xeon).", "HSE06 single point, 4 runs (168 atoms): 495 to 1,125 s each on 16 vCPUs (AMD EPYC, Intel Xeon).", "r²SCAN relaxation (168 atoms): 643 s on 16 vCPUs (AMD EPYC)."]}